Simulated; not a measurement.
{"formula": "SrZrO3", "space_group": "Pm-3m", "property": "surface energy and band edges", "of": {"face": "(1 1 0)", "termination": "half a plane of O, with SrZrO at 1.47 Å beneath it as cut"}, "method": {"name": "r²SCAN on a slab, with HSE06 for the band edges that are marked so", "program": "dft", "known_error": "In our tests on ten faces, ionisation energies were on average 0.4 eV off in HSE06 and 0.8 in r²SCAN, and up to 1.1 and 1.7 too low (MgO), and seven faces' affinities 0.3 and 0.4 eV off on average, and up to 0.9 and 1.2; the surface energy is untested."}, "notes": ["The band edges are the crystal's own, and leave out the face's states in the gap.", "The cut leaves half of one plane on each side, and a face that ends in a whole plane can have very different values.", "The cut breaks 24.7 Sr–O (2.93 Å) and 8.2 Zr–O (2.07 Å) bonds per nm², for the two new faces together.", "The slab is bare and stoichiometric. A learned potential (PET-OMat) chose its cut and starting positions, from which r²SCAN relaxed it, with its middle held. A reconstruction may have been missed.", "The remaining notes are on the crystal's structure and ground state.", "The gap in r²SCAN is typically 20 to 30% too narrow, by our tests."], "caution": "Some of these results are doubtful; see the notes after them.", "values": {"surface_energy_J_per_m2": null, "ionisation_energy_eV": 6.17, "electron_affinity_eV": 2.27, "ionisation_energy_hse06_eV": 6.83, "electron_affinity_hse06_eV": 1.96, "gap_at_face_eV": 3.67, "filled_surface_states_above_valence_top_eV": 0.24, "tensile_surface_stress_averaged_over_directions_N_per_m": 2.1, "outer_atoms_move_out_from_slab_middle_A": {"O": -0.63}}, "structure": {"cell": {"a": 4.147}, "sites": [["Sr", "1a", 0, 0, 0], ["Zr", "1b", 0.5, 0.5, 0.5], ["O", "3c", 0, 0.5, 0.5]], "relaxed_in": "r²SCAN", "starting_structure": "a calculated one from the Materials Project", "slab": {"atoms": 35, "thickness_A": 20.5, "surface_cell": {"a": 4.15, "b": 5.87, "gamma": 90.0}}}, "ground_state": {"method": "r²SCAN", "program": "dft", "energy_above_hull_meV_per_atom": 51, "magnetic_order": "none"}, "notes_on_the_results": {"notes": ["Relaxed in a learned potential, the crystal would itself distort in this face's cell. That may have lowered the surface energy by up to 0.19 J/m², so it isn't given as a value. The slab's free planes may have distorted too, so its other values are less sure.", "The surface energy isn't converged with thickness: a thinner slab gives 1.17 J/m².", "The remaining notes are on the crystal's structure and ground state.", "The crystal lies 51 meV per atom above another structure of this formula, a measured one (COD 1528398) in space group Pnma."]}, "run_times": {"this_property": ["The learned potential PET-OMat, first guess at the structure, which DFT may not use (5 atoms): 10 s on 4 vCPUs (AMD EPYC).", "The learned potential PET-OMat, screening and relaxations of candidate slabs, 3 runs (at most 128 atoms): from 1.7 min (1 face) to 2.9 min (7 faces) on 16 vCPUs, summing to 6.6 min.", "r²SCAN single point, 15 runs: from 6 s (5 atoms, 150 k-points) to 66 s (35 atoms, 20 k-points, cell with vacuum) on 4 vCPUs (AMD EPYC), summing to 6.0 min.", "r²SCAN single point, 9 runs (cell with vacuum): from 16 s (30 atoms, 15 k-points) to 57 s (90 atoms, 9 k-points) on 16 vCPUs (AMD EPYC), summing to 4.3 min.", "r²SCAN relaxation in a fixed cell (20 atoms, 16 k-points, cell with vacuum, 6 steps): 23 s on 4 vCPUs (AMD EPYC).", "r²SCAN relaxation in a fixed cell, 11 runs (cell with vacuum): from 14 s (30 atoms, 16 k-points, 6 steps) to 1.7 min (90 atoms, 4 k-points, 9 steps) on 16 vCPUs (AMD EPYC), summing to 7.3 min.", "r²SCAN single point with band energies, 6 runs (cell with vacuum): from 18 s (30 atoms, 25 k-points, bands at 23 k-points) to 2.0 min (90 atoms, 9 k-points, bands at 14 k-points) on 16 vCPUs (AMD EPYC), summing to 6.3 min.", "r²SCAN single point with band energies (5 atoms, 5×5×5 k-mesh, bands at 1 k-point): 4 s on 4 vCPUs (AMD EPYC).", "HSE06 single point with band energies (5 atoms, 5×5×5 k-mesh, bands at 1 k-point): 8 s on 16 vCPUs (AMD EPYC).", "HSE06 single point, 4 runs (cell with vacuum): from 33 s (20 atoms, 9 k-points) to 93 min (60 atoms, 4 k-points) on 16 vCPUs (AMD EPYC), summing to 99 min.", "Together these used 33 vCPU-hours.", "These runs were for 6 cuts of its faces together."]}}